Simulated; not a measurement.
{"formula": "La2Au6Si3", "space_group": "P-62m", "property": "phonon-limited electrical resistivity", "method": {"name": "An attempt at harmonic phonons and their coupling to the electrons by linear response in r²SCAN, without spin–orbit coupling", "program": "dft", "known_error": "In our tests, several metals that have been made had an imaginary phonon in PBEsol, and of the 48 that didn't, three had one in r²SCAN."}, "structure": {"cell": {"a": 7.692, "c": 4.415}, "sites": [["La", "2c", "1/3", "2/3", 0], ["Au", "3f", 0.2115, 0, 0], ["Au", "3g", 0.6685, 0, 0.5], ["Si", "3g", 0.3464, 0, 0.5]], "relaxed_in": "r²SCAN", "starting_structure": "a calculated one from the Alexandria database"}, "values": {"resistivity_300K_microohm_cm": null}, "ground_state": {"method": "r²SCAN", "program": "dft", "energy_above_hull_meV_per_atom": 0, "magnetic_order": "none"}, "notes_on_the_results": {"notes": ["No value is given. Its phonons are real at the calculated wavevectors but come out imaginary between them, as they do in a crystal that is nearly unstable, or on a mesh that is too coarse. One such is 2.0i meV, at q = (0.33, 0.33, 0) in the reciprocal axes of the cell that is given, which may be a real instability or the interpolation's fault. There were 2 runs, in which the phonons' mesh, the k-points and the Fermi surface's mesh stood for supercells of the following widths. At 13, 40 and 79 Å, some phonons came out imaginary between the calculated wavevectors. At 15, 31 and 92 Å, the same happened. No larger mesh was tried, by our limits on a calculation's memory and time. Spin–orbit coupling is left out, which may matter with Au."]}, "run_times": {"this_property": ["r²SCAN single point, 2 runs (11 atoms): 9 s (45 k-points) and 34 s (539 k-points) on 4 vCPUs (Intel Xeon).", "r²SCAN relaxation (11 atoms, 225 k-points, 2 steps): 11 s on 16 vCPUs (Intel Xeon).", "r²SCAN DFPT electron–phonon coupling with its ground state, Boltzmann resistivity and Eliashberg equations, completed despite an imaginary phonon (11 atoms, 324 k-points, 12-point q-mesh, 2,592-point fine k- and q-mesh): 13 min on 60 vCPUs (Intel Xeon).", "r²SCAN DFPT electron–phonon coupling with its ground state, Boltzmann resistivity and Eliashberg equations, stopped early after an imaginary phonon (11 atoms, 128 k-points, 16-point q-mesh): 2.3 h on 60 vCPUs (Intel Xeon).", "Together these used 149 vCPU-hours."]}}